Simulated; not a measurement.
{"material": "amorphous Nb₂Si₂O₉ on 4H-SiC", "family": "amorphous insulators on GaN and silicon carbide", "design": {"channel": "4H-SiC", "host": "Nb", "guest": "Si", "share": 0.5, "nitrogen": 0}, "what": "one periodic stack of amorphous Nb₂Si₂O₉ and 4H-SiC(0001), with two interfaces", "formula": "Nb16C120H24O84Si136", "method": "Quenched from the melt with the learned potential PET-MAD, and partly relaxed in r²SCAN with the channel's inner planes held. The barriers use this stack's line-up, HSE06 edges for the channel, and dielectric-dependent PBE0 edges for the vibrating glass. The channel is two mirrored halves, whose backs are capped with hydrogen and face each other across a gap.", "check_against_measurements": {"summary": "Barriers for holes were compared with 18 photoemission values from three groups, mostly of simple oxides on GaN. A change of insulator within one group's values was 0.63 eV off, against 1.03 eV for predicting no change, but among the metal oxides alone it was hardly better than predicting no change. Barriers for electrons failed the same check (1.6 eV off, no better than no change), and oxynitrides, the interface's own dipole and the other properties are unchecked.", "properties": {"barrier for holes": {"bar": "missed, with an error in a change of 0.63 eV, where 0.5 was allowed and predicting no change gives 1.03", "least_change_taken_as_resolved": "0.65 eV"}}, "failed": {"barrier for electrons": "an error in a change of 1.63 eV, against a bar of 0.50 and 1.60 for predicting no change"}}, "known_limit": "Against 12 measured cases on GaN and SiC, ten of this method's conduction edges were within about 0.8 eV, as often high as low. MgO's was about 3 eV too low, and that of an oxide of Al and Ti 1.5 eV too high. So a change in the barrier for electrons between insulators was no better than predicting none.", "caveats": ["By our own rule, a cell is partly crystallised if its cations' strongest Bragg peak is over half a perfect crystal's. Glassy ones have 0.15 to 0.4 of it, and some lie between.", "The hybrid's gaps of these glasses can miss those of real films by about 2 eV either way. Silica's is 9.9 eV against a measured 8.9 (Afanas'ev and Stesmans, 2000), and MgO's barriers on GaN are 2.3 eV for holes and 0.1 for electrons, against a measured 1.2 and 2.8 (Supardan and colleagues, 2019)."], "against_photoemission": "This very pair wasn't compared. In the check's SiO₂ on 4H-SiC, the insulator's conduction edge over the channel's valence edge is 0.13 eV above one group's measured value, and the barrier for holes is 0.88 eV above one group's measured value. This design may miss by another amount.", "quench_ps": 13.8, "partly_crystallised": false, "strongest_bragg_peak_of_the_cations": 0.244, "barriers_ev": {"electrons": 1.131, "holes": 2.42}, "r2scan_gap_at_one_k_point_ev": 1.45, "largest_force_left_ev_angstrom": 0.056, "structure_from_learned_potential": {"lattice_angstrom": [[9.228, 5.328, 0.0], [-9.228, 5.328, 0.0], [0.0, 0.0, 48.471]], "sites_fractional": [["Si", 0.9975, 0.5032, 0.5656], ["Si", 0.1635, 0.8349, 0.5633], ["Si", 0.9992, 0.0012, 0.5643], ["Si", 0.1666, 0.3416, 0.5664], ["Si", 0.3308, 0.668, 0.5652], ["Si", 0.3311, 0.173, 0.5672], ["Si", 0.5068, 0.5068, 0.5654], ["Si", 0.6668, 0.8329, 0.5646], ["Si", 0.4962, 0.9984, 0.567], ["Si", 0.6708, 0.3366, 0.5679], ["Si", 0.8333, 0.6703, 0.5615], ["Si", 0.8368, 0.1638, 0.5683], ["C", 0.1646, 0.6678, 0.5519], ["C", 0.3333, 0.0049, 0.5534], ["C", 0.1668, 0.1727, 0.5533], ["C", 0.3355, 0.503, 0.553], ["C", 0.4988, 0.8348, 0.5532], ["C", 0.5023, 0.3348, 0.5543], ["C", 0.6664, 0.6696, 0.5502], ["C", 0.8324, 0.0009, 0.5522], ["C", 0.6676, 0.1661, 0.5557], ["C", 0.8317, 0.4996, 0.5521], ["C", 0.0015, 0.8373, 0.5507], ["C", 0.9972, 0.3343, 0.5535], ["Si", 0.1661, 0.6664, 0.5132], ["Si", 0.3338, 0.0015, 0.5138], ["Si", 0.1671, 0.1683, 0.5139], ["Si", 0.3337, 0.5004, 0.5138], ["Si", 0.4997, 0.8337, 0.5137], ["Si", 0.5006, 0.3333, 0.5143], ["Si", 0.6661, 0.6672, 0.5124], ["Si", 0.833, 0.0005, 0.5135], ["Si", 0.667, 0.1665, 0.5147], ["Si", 0.8326, 0.4989, 0.5133], ["Si", 0.0004, 0.8343, 0.5125], ["Si", 0.9991, 0.3329, 0.5141], ["C", 0.1667, 0.5, 0.5005], ["C", 0.3333, 0.8333, 0.5005], ["C", 0.1667, 1.0, 0.5005], ["C", 0.3333, 0.3333, 0.5005], ["C", 0.5, 0.6667, 0.5005], ["C", 0.5, 0.1667, 0.5005], ["C", 0.6667, 0.5, 0.5005], ["C", 0.8333, 0.8333, 0.5005], ["C", 0.6667, 1.0, 0.5005], ["C", 0.8333, 0.3333, 0.5005], ["C", 0.0, 0.6667, 0.5005], ["C", 0.0, 0.1667, 0.5005], ["Si", 0.1667, 0.5, 0.4615], ["Si", 0.3333, 0.8333, 0.4615], ["Si", 0.1667, 1.0, 0.4615], ["Si", 0.3333, 0.3333, 0.4615], ["Si", 0.5, 0.6667, 0.4615], ["Si", 0.5, 0.1667, 0.4615], ["Si", 0.6667, 0.5, 0.4615], ["Si", 0.8333, 0.8333, 0.4615], ["Si", 0.6667, 1.0, 0.4615], ["Si", 0.8333, 0.3333, 0.4615], ["Si", 0.0, 0.6667, 0.4615], ["Si", 0.0, 0.1667, 0.4615], ["C", 0.1667, 0.6667, 0.4485], ["C", 0.3333, 0.0, 0.4485], ["C", 0.1667, 0.1667, 0.4485], ["C", 0.3333, 0.5, 0.4485], ["C", 0.5, 0.8333, 0.4485], ["C", 0.5, 0.3333, 0.4485], ["C", 0.6667, 0.6667, 0.4485], ["C", 0.8333, 0.0, 0.4485], ["C", 0.6667, 0.1667, 0.4485], ["C", 0.8333, 0.5, 0.4485], ["C", 0.0, 0.8333, 0.4485], ["C", 0.0, 0.3333, 0.4485], ["Si", 0.1667, 0.6667, 0.4095], ["Si", 0.3333, 0.0, 0.4095], ["Si", 0.1667, 0.1667, 0.4095], ["Si", 0.3333, 0.5, 0.4095], ["Si", 0.5, 0.8333, 0.4095], ["Si", 0.5, 0.3333, 0.4095], ["Si", 0.6667, 0.6667, 0.4095], ["Si", 0.8333, 0.0, 0.4095], ["Si", 0.6667, 0.1667, 0.4095], ["Si", 0.8333, 0.5, 0.4095], ["Si", 0.0, 0.8333, 0.4095], ["Si", 0.0, 0.3333, 0.4095], ["C", 1.0, 0.5, 0.3967], ["C", 0.1667, 0.8333, 0.3967], ["C", 0.0, 0.0, 0.3967], ["C", 0.1667, 0.3333, 0.3967], ["C", 0.3333, 0.6667, 0.3967], ["C", 0.3333, 0.1667, 0.3967], ["C", 0.5, 0.5, 0.3967], ["C", 0.6667, 0.8333, 0.3967], ["C", 0.5, 1.0, 0.3967], ["C", 0.6667, 0.3333, 0.3967], ["C", 0.8333, 0.6667, 0.3967], ["C", 0.8333, 0.1667, 0.3967], ["Si", 1.0, 0.5, 0.3576], ["Si", 0.1667, 0.8333, 0.3576], ["Si", 0.0, 0.0, 0.3576], ["Si", 0.1667, 0.3333, 0.3576], ["Si", 0.3333, 0.6667, 0.3576], ["Si", 0.3333, 0.1667, 0.3576], ["Si", 0.5, 0.5, 0.3576], ["Si", 0.6667, 0.8333, 0.3576], ["Si", 0.5, 1.0, 0.3576], ["Si", 0.6667, 0.3333, 0.3576], ["Si", 0.8333, 0.6667, 0.3576], ["Si", 0.8333, 0.1667, 0.3576], ["C", 0.1667, 0.6667, 0.3446], ["C", 0.3333, 0.0, 0.3446], ["C", 0.1667, 0.1667, 0.3446], ["C", 0.3333, 0.5, 0.3446], ["C", 0.5, 0.8333, 0.3446], ["C", 0.5, 0.3333, 0.3446], ["C", 0.6667, 0.6667, 0.3446], ["C", 0.8333, 0.0, 0.3446], ["C", 0.6667, 0.1667, 0.3446], ["C", 0.8333, 0.5, 0.3446], ["C", 0.0, 0.8333, 0.3446], ["C", 0.0, 0.3333, 0.3446], ["H", 0.1667, 0.6667, 0.3225], ["H", 0.3333, 0.0, 0.3225], ["H", 0.1667, 0.1667, 0.3225], ["H", 0.3333, 0.5, 0.3225], ["H", 0.5, 0.8333, 0.3225], ["H", 0.5, 0.3333, 0.3225], ["H", 0.6667, 0.6667, 0.3225], ["H", 0.8333, 0.0, 0.3225], ["H", 0.6667, 0.1667, 0.3225], ["H", 0.8333, 0.5, 0.3225], ["H", 0.0, 0.8333, 0.3225], ["H", 0.0, 0.3333, 0.3225], ["Si", 0.9974, 0.5009, 0.0011], ["Si", 0.1681, 0.8347, 0.0015], ["Si", 0.997, 0.9971, 0.9992], ["Si", 0.1676, 0.3358, 0.0007], ["Si", 0.3325, 0.6654, 0.0017], ["Si", 0.3324, 0.1628, 0.9999], ["Si", 0.496, 0.4999, 0.0004], ["Si", 0.6663, 0.8356, 0.9997], ["Si", 0.4977, 0.0006, 0.0012], ["Si", 0.6657, 0.3357, 0.0015], ["Si", 0.8327, 0.664, 0.0003], ["Si", 0.8326, 0.1725, 0.9982], ["C", 0.1655, 0.6665, 0.0132], ["C", 0.3328, 0.0003, 0.0149], ["C", 0.1647, 0.165, 0.0116], ["C", 0.3325, 0.4997, 0.0148], ["C", 0.5004, 0.8341, 0.0129], ["C", 0.4968, 0.3329, 0.0126], ["C", 0.6663, 0.6674, 0.012], ["C", 0.8331, 0.0037, 0.0118], ["C", 0.6662, 0.1676, 0.0127], ["C", 0.8323, 0.5007, 0.0147], ["C", 0.9982, 0.8323, 0.0127], ["C", 0.9993, 0.334, 0.0125], ["Si", 0.1663, 0.6665, 0.0522], ["Si", 0.3334, 0.0003, 0.0527], ["Si", 0.1662, 0.1661, 0.0515], ["Si", 0.3332, 0.4997, 0.0528], ["Si", 0.5003, 0.8335, 0.052], ["Si", 0.4991, 0.3331, 0.0519], ["Si", 0.6666, 0.6668, 0.0517], ["Si", 0.8334, 0.0011, 0.0514], ["Si", 0.667, 0.1668, 0.0519], ["Si", 0.8333, 0.5004, 0.0527], ["Si", 0.9995, 0.8332, 0.0519], ["Si", 0.9996, 0.3332, 0.0518], ["C", 0.1667, 0.5, 0.0648], ["C", 0.3333, 0.8333, 0.0648], ["C", 0.1667, 1.0, 0.0648], ["C", 0.3333, 0.3333, 0.0648], ["C", 0.5, 0.6667, 0.0648], ["C", 0.5, 0.1667, 0.0648], ["C", 0.6667, 0.5, 0.0648], ["C", 0.8333, 0.8333, 0.0648], ["C", 0.6667, 1.0, 0.0648], ["C", 0.8333, 0.3333, 0.0648], ["C", 0.0, 0.6667, 0.0648], ["C", 0.0, 0.1667, 0.0648], ["Si", 0.1667, 0.5, 0.1039], ["Si", 0.3333, 0.8333, 0.1039], ["Si", 0.1667, 1.0, 0.1039], ["Si", 0.3333, 0.3333, 0.1039], ["Si", 0.5, 0.6667, 0.1039], ["Si", 0.5, 0.1667, 0.1039], ["Si", 0.6667, 0.5, 0.1039], ["Si", 0.8333, 0.8333, 0.1039], ["Si", 0.6667, 1.0, 0.1039], ["Si", 0.8333, 0.3333, 0.1039], ["Si", 0.0, 0.6667, 0.1039], ["Si", 0.0, 0.1667, 0.1039], ["C", 0.1667, 0.6667, 0.1169], ["C", 0.3333, 0.0, 0.1169], ["C", 0.1667, 0.1667, 0.1169], ["C", 0.3333, 0.5, 0.1169], ["C", 0.5, 0.8333, 0.1169], ["C", 0.5, 0.3333, 0.1169], ["C", 0.6667, 0.6667, 0.1169], ["C", 0.8333, 0.0, 0.1169], ["C", 0.6667, 0.1667, 0.1169], ["C", 0.8333, 0.5, 0.1169], ["C", 0.0, 0.8333, 0.1169], ["C", 0.0, 0.3333, 0.1169], ["Si", 0.1667, 0.6667, 0.1558], ["Si", 0.3333, 0.0, 0.1558], ["Si", 0.1667, 0.1667, 0.1558], ["Si", 0.3333, 0.5, 0.1558], ["Si", 0.5, 0.8333, 0.1558], ["Si", 0.5, 0.3333, 0.1558], ["Si", 0.6667, 0.6667, 0.1558], ["Si", 0.8333, 0.0, 0.1558], ["Si", 0.6667, 0.1667, 0.1558], ["Si", 0.8333, 0.5, 0.1558], ["Si", 0.0, 0.8333, 0.1558], ["Si", 0.0, 0.3333, 0.1558], ["C", 1.0, 0.5, 0.1687], ["C", 0.1667, 0.8333, 0.1687], ["C", 0.0, 0.0, 0.1687], ["C", 0.1667, 0.3333, 0.1687], ["C", 0.3333, 0.6667, 0.1687], ["C", 0.3333, 0.1667, 0.1687], ["C", 0.5, 0.5, 0.1687], ["C", 0.6667, 0.8333, 0.1687], ["C", 0.5, 1.0, 0.1687], ["C", 0.6667, 0.3333, 0.1687], ["C", 0.8333, 0.6667, 0.1687], ["C", 0.8333, 0.1667, 0.1687], ["Si", 1.0, 0.5, 0.2078], ["Si", 0.1667, 0.8333, 0.2078], ["Si", 0.0, 0.0, 0.2078], ["Si", 0.1667, 0.3333, 0.2078], ["Si", 0.3333, 0.6667, 0.2078], ["Si", 0.3333, 0.1667, 0.2078], ["Si", 0.5, 0.5, 0.2078], ["Si", 0.6667, 0.8333, 0.2078], ["Si", 0.5, 1.0, 0.2078], ["Si", 0.6667, 0.3333, 0.2078], ["Si", 0.8333, 0.6667, 0.2078], ["Si", 0.8333, 0.1667, 0.2078], ["C", 0.1667, 0.6667, 0.2208], ["C", 0.3333, 0.0, 0.2208], ["C", 0.1667, 0.1667, 0.2208], ["C", 0.3333, 0.5, 0.2208], ["C", 0.5, 0.8333, 0.2208], ["C", 0.5, 0.3333, 0.2208], ["C", 0.6667, 0.6667, 0.2208], ["C", 0.8333, 0.0, 0.2208], ["C", 0.6667, 0.1667, 0.2208], ["C", 0.8333, 0.5, 0.2208], ["C", 0.0, 0.8333, 0.2208], ["C", 0.0, 0.3333, 0.2208], ["H", 0.1667, 0.6667, 0.2429], ["H", 0.3333, 0.0, 0.2429], ["H", 0.1667, 0.1667, 0.2429], ["H", 0.3333, 0.5, 0.2429], ["H", 0.5, 0.8333, 0.2429], ["H", 0.5, 0.3333, 0.2429], ["H", 0.6667, 0.6667, 0.2429], ["H", 0.8333, 0.0, 0.2429], ["H", 0.6667, 0.1667, 0.2429], ["H", 0.8333, 0.5, 0.2429], ["H", 0.0, 0.8333, 0.2429], ["H", 0.0, 0.3333, 0.2429], ["O", 0.225, 0.1065, 0.8296], ["O", 0.5271, 0.3236, 0.8998], ["Nb", 0.8233, 0.4339, 0.6335], ["Si", 0.3322, 0.9914, 0.9548], ["Si", 0.3419, 0.7359, 0.7524], ["O", 0.7742, 0.7111, 0.8297], ["O", 0.3328, 0.137, 0.9664], ["O", 0.1189, 0.147, 0.6413], ["O", 0.9935, 0.4295, 0.6465], ["O", 0.8695, 0.0787, 0.9188], ["O", 0.2539, 0.9017, 0.8099], ["O", 0.4775, 0.1037, 0.736], ["O", 0.1826, 0.1941, 0.7269], ["O", 0.7835, 0.7772, 0.9133], ["O", 0.1887, 0.8518, 0.9681], ["Si", 0.8002, 0.0959, 0.7807], ["O", 0.1608, 0.8375, 0.5977], ["O", 0.6614, 0.3842, 0.7224], ["Si", 0.2022, 0.5362, 0.9043], ["O", 0.7332, 0.2129, 0.8982], ["O", 0.22, 0.8249, 0.6912], ["O", 0.5265, 0.0283, 0.821], ["O", 0.6668, 0.0604, 0.7039], ["Si", 0.2923, 0.8371, 0.9008], ["Nb", 0.6905, 0.3752, 0.8855], ["O", 0.3228, 0.1832, 0.6012], ["O", 0.729, 0.3701, 0.6693], ["O", 0.603, 0.6573, 0.7342], ["O", 0.2298, 0.7117, 0.6432], ["Nb", 0.7037, 0.6867, 0.6201], ["Nb", 0.2997, 0.8809, 0.6242], ["O", 0.4405, 0.8354, 0.8937], ["O", 0.2256, 0.8766, 0.8746], ["Nb", 0.0892, 0.744, 0.7161], ["O", 0.9738, 0.4994, 0.9675], ["O", 0.406, 0.8159, 0.7815], ["O", 0.0477, 0.3876, 0.9106], ["O", 0.8331, 0.1911, 0.9643], ["Nb", 0.8266, 0.9127, 0.9385], ["O", 0.8302, 0.6002, 0.6398], ["Si", 0.8279, 0.4951, 0.9545], ["O", 0.931, 0.5553, 0.7045], ["Nb", 0.5376, 0.2889, 0.7519], ["O", 0.3386, 0.5821, 0.7524], ["O", 0.852, 0.149, 0.6024], ["O", 0.9961, 0.0011, 0.5974], ["Si", 0.7631, 0.4778, 0.696], ["O", 0.3912, 0.3126, 0.6519], ["Si", 0.6113, 0.6562, 0.7007], ["O", 0.5625, 0.6005, 0.6479], ["Si", 0.331, 0.505, 0.955], ["O", 0.1649, 0.3703, 0.6], ["O", 0.8326, 0.6434, 0.9659], ["Si", 0.3899, 0.8739, 0.8107], ["O", 0.7792, 0.5753, 0.8792], ["O", 0.3947, 0.7598, 0.8323], ["O", 0.265, 0.5631, 0.8738], ["O", 0.9529, 0.1343, 0.7688], ["Nb", 0.1566, 0.0075, 0.8644], ["O", 0.537, 0.5298, 0.5983], ["O", 0.4786, 0.9989, 0.9676], ["O", 0.157, 0.0413, 0.7757], ["Si", 0.7668, 0.9917, 0.6932], ["Nb", 0.6311, 0.2254, 0.8113], ["O", 0.6718, 0.8623, 0.8664], ["Nb", 0.4638, 0.7227, 0.865], ["O", 0.6714, 0.8233, 0.5984], ["O", 0.4489, 0.5195, 0.693], ["O", 0.6764, 0.8434, 0.9654], ["O", 0.6767, 0.3596, 0.7797], ["Si", 0.4749, 0.5572, 0.7555], ["O", 0.2031, 0.1322, 0.8902], ["O", 0.8822, 0.015, 0.7167], ["O", 0.3104, 0.6682, 0.5988], ["Nb", 0.7333, 0.7702, 0.7954], ["O", 0.658, 0.816, 0.6893], ["O", 0.8381, 0.0733, 0.6638], ["O", 0.7975, 0.2136, 0.8029], ["O", 0.2747, 0.4788, 0.6512], ["O", 0.3327, 0.6475, 0.9683], ["Nb", 0.8677, 0.256, 0.9247], ["O", 0.9801, 0.9748, 0.9652], ["O", 0.9538, 0.8951, 0.8679], ["O", 0.4606, 0.8474, 0.7307], ["Nb", 0.9218, 0.0546, 0.6294], ["O", 0.3202, 0.5176, 0.9227], ["Nb", 0.0411, 0.0506, 0.7428], ["O", 0.4731, 0.5008, 0.9667], ["O", 0.8663, 0.8025, 0.7718], ["O", 0.9971, 0.5091, 0.5996], ["O", 0.5388, 0.5973, 0.8682], ["O", 0.8355, 0.681, 0.5945], ["Si", 0.2795, 0.1717, 0.6339], ["O", 0.6759, 0.074, 0.7586], ["O", 0.837, 0.8598, 0.6399], ["O", 0.6584, 0.313, 0.8454], ["Si", 0.5707, 0.0202, 0.7314], ["O", 0.4346, 0.3886, 0.7539], ["O", 0.7277, 0.6078, 0.692], ["Si", 0.2599, 0.0545, 0.8001], ["O", 0.1841, 0.6746, 0.9134], ["O", 0.1821, 0.7089, 0.747], ["Nb", 0.7549, 0.7378, 0.8676], ["O", 0.1867, 0.3596, 0.9671], ["O", 0.6939, 0.3462, 0.6022], ["Nb", 0.1672, 0.5148, 0.6253], ["O", 0.5466, 0.6156, 0.7859], ["O", 0.3271, 0.966, 0.9226], ["O", 0.825, 0.4427, 0.9234], ["O", 0.0409, 0.8801, 0.7263], ["O", 0.2932, 0.0304, 0.6439], ["O", 0.4694, 0.9771, 0.6013], ["Si", 0.4149, 0.4698, 0.6609], ["O", 0.4332, 0.1709, 0.7917], ["O", 0.7319, 0.9453, 0.799], ["O", 0.6825, 0.359, 0.9682]]}, "structure_after_r2scan": {"lattice_angstrom": [[9.228, 5.328, 0.0], [-9.228, 5.328, 0.0], [0.0, 0.0, 48.471]], "sites_fractional": [["Si", 0.9983, 0.5011, 0.5654], ["Si", 0.164, 0.8332, 0.5629], ["Si", 0.9997, 0.9993, 0.5637], ["Si", 0.1675, 0.3393, 0.5658], ["Si", 0.3314, 0.6668, 0.5653], ["Si", 0.3313, 0.1705, 0.5668], ["Si", 0.5073, 0.5051, 0.5651], ["Si", 0.6672, 0.8307, 0.5647], ["Si", 0.4965, 0.9963, 0.5667], ["Si", 0.6707, 0.3341, 0.5673], ["Si", 0.8343, 0.6686, 0.5612], ["Si", 0.8372, 0.1616, 0.568], ["C", 0.1652, 0.6662, 0.5518], ["C", 0.3335, 0.0032, 0.5531], ["C", 0.1673, 0.1708, 0.5529], ["C", 0.3363, 0.5021, 0.5529], ["C", 0.4996, 0.8331, 0.553], ["C", 0.5021, 0.3328, 0.554], ["C", 0.6674, 0.6682, 0.55], ["C", 0.8325, 0.9988, 0.552], ["C", 0.6678, 0.1642, 0.5553], ["C", 0.8325, 0.4982, 0.5519], ["C", 0.002, 0.8356, 0.5504], ["C", 0.9979, 0.3327, 0.5532], ["Si", 0.1661, 0.666, 0.5132], ["Si", 0.3338, 0.0012, 0.5138], ["Si", 0.1671, 0.168, 0.5138], ["Si", 0.334, 0.5004, 0.5138], ["Si", 0.4999, 0.8332, 0.5138], ["Si", 0.5005, 0.333, 0.5142], ["Si", 0.6662, 0.667, 0.5124], ["Si", 0.8329, 0.0, 0.5135], ["Si", 0.667, 0.1659, 0.5147], ["Si", 0.8328, 0.4986, 0.5133], ["Si", 0.0005, 0.834, 0.5124], ["Si", 0.9991, 0.3326, 0.514], ["C", 0.1667, 0.5, 0.5005], ["C", 0.3333, 0.8333, 0.5005], ["C", 0.1667, 1.0, 0.5005], ["C", 0.3333, 0.3333, 0.5005], ["C", 0.5, 0.6667, 0.5005], ["C", 0.5, 0.1667, 0.5005], ["C", 0.6667, 0.5, 0.5005], ["C", 0.8333, 0.8333, 0.5005], ["C", 0.6667, 1.0, 0.5005], ["C", 0.8333, 0.3333, 0.5005], ["C", 0.0, 0.6667, 0.5005], ["C", 0.0, 0.1667, 0.5005], ["Si", 0.1667, 0.5, 0.4615], ["Si", 0.3333, 0.8333, 0.4615], ["Si", 0.1667, 1.0, 0.4615], ["Si", 0.3333, 0.3333, 0.4615], ["Si", 0.5, 0.6667, 0.4615], ["Si", 0.5, 0.1667, 0.4615], ["Si", 0.6667, 0.5, 0.4615], ["Si", 0.8333, 0.8333, 0.4615], ["Si", 0.6667, 1.0, 0.4615], ["Si", 0.8333, 0.3333, 0.4615], ["Si", 0.0, 0.6667, 0.4615], ["Si", 0.0, 0.1667, 0.4615], ["C", 0.1667, 0.6667, 0.4485], ["C", 0.3333, 0.0, 0.4485], ["C", 0.1667, 0.1667, 0.4485], ["C", 0.3333, 0.5, 0.4485], ["C", 0.5, 0.8333, 0.4485], ["C", 0.5, 0.3333, 0.4485], ["C", 0.6667, 0.6667, 0.4485], ["C", 0.8333, 0.0, 0.4485], ["C", 0.6667, 0.1667, 0.4485], ["C", 0.8333, 0.5, 0.4485], ["C", 0.0, 0.8333, 0.4485], ["C", 0.0, 0.3333, 0.4485], ["Si", 0.1667, 0.6667, 0.4095], ["Si", 0.3333, 0.0, 0.4095], ["Si", 0.1667, 0.1667, 0.4095], ["Si", 0.3333, 0.5, 0.4095], ["Si", 0.5, 0.8333, 0.4095], ["Si", 0.5, 0.3333, 0.4095], ["Si", 0.6667, 0.6667, 0.4095], ["Si", 0.8333, 0.0, 0.4095], ["Si", 0.6667, 0.1667, 0.4095], ["Si", 0.8333, 0.5, 0.4095], ["Si", 0.0, 0.8333, 0.4095], ["Si", 0.0, 0.3333, 0.4095], ["C", 1.0, 0.5, 0.3967], ["C", 0.1667, 0.8333, 0.3967], ["C", 0.0, 0.0, 0.3967], ["C", 0.1667, 0.3333, 0.3967], ["C", 0.3333, 0.6667, 0.3967], ["C", 0.3333, 0.1667, 0.3967], ["C", 0.5, 0.5, 0.3967], ["C", 0.6667, 0.8333, 0.3967], ["C", 0.5, 1.0, 0.3967], ["C", 0.6667, 0.3333, 0.3967], ["C", 0.8333, 0.6667, 0.3967], ["C", 0.8333, 0.1667, 0.3967], ["Si", 1.0, 0.5, 0.3576], ["Si", 0.1667, 0.8333, 0.3576], ["Si", 0.0, 0.0, 0.3576], ["Si", 0.1667, 0.3333, 0.3576], ["Si", 0.3333, 0.6667, 0.3576], ["Si", 0.3333, 0.1667, 0.3576], ["Si", 0.5, 0.5, 0.3576], ["Si", 0.6667, 0.8333, 0.3576], ["Si", 0.5, 1.0, 0.3576], ["Si", 0.6667, 0.3333, 0.3576], ["Si", 0.8333, 0.6667, 0.3576], ["Si", 0.8333, 0.1667, 0.3576], ["C", 0.1667, 0.6667, 0.3446], ["C", 0.3333, 0.0, 0.3446], ["C", 0.1667, 0.1667, 0.3446], ["C", 0.3333, 0.5, 0.3446], ["C", 0.5, 0.8333, 0.3446], ["C", 0.5, 0.3333, 0.3446], ["C", 0.6667, 0.6667, 0.3446], ["C", 0.8333, 0.0, 0.3446], ["C", 0.6667, 0.1667, 0.3446], ["C", 0.8333, 0.5, 0.3446], ["C", 0.0, 0.8333, 0.3446], ["C", 0.0, 0.3333, 0.3446], ["H", 0.1667, 0.6667, 0.3225], ["H", 0.3333, 0.0, 0.3225], ["H", 0.1667, 0.1667, 0.3225], ["H", 0.3333, 0.5, 0.3225], ["H", 0.5, 0.8333, 0.3225], ["H", 0.5, 0.3333, 0.3225], ["H", 0.6667, 0.6667, 0.3225], ["H", 0.8333, 0.0, 0.3225], ["H", 0.6667, 0.1667, 0.3225], ["H", 0.8333, 0.5, 0.3225], ["H", 0.0, 0.8333, 0.3225], ["H", 0.0, 0.3333, 0.3225], ["Si", 0.9976, 0.4993, 0.001], ["Si", 0.168, 0.8335, 0.0011], ["Si", 0.9978, 0.9961, 0.9992], ["Si", 0.1672, 0.3346, 0.0006], ["Si", 0.3325, 0.6646, 0.0013], ["Si", 0.3326, 0.1618, 0.9995], ["Si", 0.4962, 0.4986, 0.0002], ["Si", 0.6662, 0.8342, 0.9993], ["Si", 0.4979, 0.9993, 0.001], ["Si", 0.6656, 0.3342, 0.0012], ["Si", 0.8328, 0.6624, 0.0], ["Si", 0.8325, 0.1705, 0.9983], ["C", 0.1656, 0.6655, 0.013], ["C", 0.3328, 0.9992, 0.0146], ["C", 0.1653, 0.1645, 0.0114], ["C", 0.3325, 0.4989, 0.0146], ["C", 0.5004, 0.8331, 0.0127], ["C", 0.497, 0.3318, 0.0124], ["C", 0.6664, 0.6663, 0.0117], ["C", 0.8332, 0.002, 0.0117], ["C", 0.666, 0.1665, 0.0126], ["C", 0.8323, 0.4993, 0.0145], ["C", 0.9985, 0.831, 0.0125], ["C", 0.9994, 0.3329, 0.0125], ["Si", 0.1663, 0.6663, 0.0521], ["Si", 0.3333, 0.0001, 0.0526], ["Si", 0.1664, 0.166, 0.0514], ["Si", 0.3332, 0.4996, 0.0526], ["Si", 0.5003, 0.8333, 0.0519], ["Si", 0.499, 0.3328, 0.0518], ["Si", 0.6666, 0.6665, 0.0515], ["Si", 0.8333, 0.0007, 0.0514], ["Si", 0.6668, 0.1666, 0.0518], ["Si", 0.8333, 0.5001, 0.0526], ["Si", 0.9995, 0.8327, 0.0518], ["Si", 0.9996, 0.333, 0.0518], ["C", 0.1667, 0.5, 0.0648], ["C", 0.3333, 0.8333, 0.0648], ["C", 0.1667, 1.0, 0.0648], ["C", 0.3333, 0.3333, 0.0648], ["C", 0.5, 0.6667, 0.0648], ["C", 0.5, 0.1667, 0.0648], ["C", 0.6667, 0.5, 0.0648], ["C", 0.8333, 0.8333, 0.0648], ["C", 0.6667, 1.0, 0.0648], ["C", 0.8333, 0.3333, 0.0648], ["C", 0.0, 0.6667, 0.0648], ["C", 0.0, 0.1667, 0.0648], ["Si", 0.1667, 0.5, 0.1039], ["Si", 0.3333, 0.8333, 0.1039], ["Si", 0.1667, 1.0, 0.1039], ["Si", 0.3333, 0.3333, 0.1039], ["Si", 0.5, 0.6667, 0.1039], ["Si", 0.5, 0.1667, 0.1039], ["Si", 0.6667, 0.5, 0.1039], ["Si", 0.8333, 0.8333, 0.1039], ["Si", 0.6667, 1.0, 0.1039], ["Si", 0.8333, 0.3333, 0.1039], ["Si", 0.0, 0.6667, 0.1039], ["Si", 0.0, 0.1667, 0.1039], ["C", 0.1667, 0.6667, 0.1169], ["C", 0.3333, 0.0, 0.1169], ["C", 0.1667, 0.1667, 0.1169], ["C", 0.3333, 0.5, 0.1169], ["C", 0.5, 0.8333, 0.1169], ["C", 0.5, 0.3333, 0.1169], ["C", 0.6667, 0.6667, 0.1169], ["C", 0.8333, 0.0, 0.1169], ["C", 0.6667, 0.1667, 0.1169], ["C", 0.8333, 0.5, 0.1169], ["C", 0.0, 0.8333, 0.1169], ["C", 0.0, 0.3333, 0.1169], ["Si", 0.1667, 0.6667, 0.1558], ["Si", 0.3333, 0.0, 0.1558], ["Si", 0.1667, 0.1667, 0.1558], ["Si", 0.3333, 0.5, 0.1558], ["Si", 0.5, 0.8333, 0.1558], ["Si", 0.5, 0.3333, 0.1558], ["Si", 0.6667, 0.6667, 0.1558], ["Si", 0.8333, 0.0, 0.1558], ["Si", 0.6667, 0.1667, 0.1558], ["Si", 0.8333, 0.5, 0.1558], ["Si", 0.0, 0.8333, 0.1558], ["Si", 0.0, 0.3333, 0.1558], ["C", 1.0, 0.5, 0.1687], ["C", 0.1667, 0.8333, 0.1687], ["C", 0.0, 0.0, 0.1687], ["C", 0.1667, 0.3333, 0.1687], ["C", 0.3333, 0.6667, 0.1687], ["C", 0.3333, 0.1667, 0.1687], ["C", 0.5, 0.5, 0.1687], ["C", 0.6667, 0.8333, 0.1687], ["C", 0.5, 1.0, 0.1687], ["C", 0.6667, 0.3333, 0.1687], ["C", 0.8333, 0.6667, 0.1687], ["C", 0.8333, 0.1667, 0.1687], ["Si", 1.0, 0.5, 0.2078], ["Si", 0.1667, 0.8333, 0.2078], ["Si", 0.0, 0.0, 0.2078], ["Si", 0.1667, 0.3333, 0.2078], ["Si", 0.3333, 0.6667, 0.2078], ["Si", 0.3333, 0.1667, 0.2078], ["Si", 0.5, 0.5, 0.2078], ["Si", 0.6667, 0.8333, 0.2078], ["Si", 0.5, 1.0, 0.2078], ["Si", 0.6667, 0.3333, 0.2078], ["Si", 0.8333, 0.6667, 0.2078], ["Si", 0.8333, 0.1667, 0.2078], ["C", 0.1667, 0.6667, 0.2208], ["C", 0.3333, 0.0, 0.2208], ["C", 0.1667, 0.1667, 0.2208], ["C", 0.3333, 0.5, 0.2208], ["C", 0.5, 0.8333, 0.2208], ["C", 0.5, 0.3333, 0.2208], ["C", 0.6667, 0.6667, 0.2208], ["C", 0.8333, 0.0, 0.2208], ["C", 0.6667, 0.1667, 0.2208], ["C", 0.8333, 0.5, 0.2208], ["C", 0.0, 0.8333, 0.2208], ["C", 0.0, 0.3333, 0.2208], ["H", 0.1667, 0.6667, 0.2429], ["H", 0.3333, 0.0, 0.2429], ["H", 0.1667, 0.1667, 0.2429], ["H", 0.3333, 0.5, 0.2429], ["H", 0.5, 0.8333, 0.2429], ["H", 0.5, 0.3333, 0.2429], ["H", 0.6667, 0.6667, 0.2429], ["H", 0.8333, 0.0, 0.2429], ["H", 0.6667, 0.1667, 0.2429], ["H", 0.8333, 0.5, 0.2429], ["H", 0.0, 0.8333, 0.2429], ["H", 0.0, 0.3333, 0.2429], ["O", 0.2393, 0.0941, 0.8275], ["O", 0.5323, 0.3162, 0.8956], ["Nb", 0.8273, 0.4225, 0.6322], ["Si", 0.3336, 0.9898, 0.9546], ["Si", 0.3574, 0.7172, 0.7525], ["O", 0.7846, 0.7042, 0.8307], ["O", 0.3334, 0.1353, 0.9659], ["O", 0.1226, 0.1411, 0.6405], ["O", 0.9949, 0.4071, 0.6451], ["O", 0.8767, 0.0779, 0.9188], ["O", 0.2729, 0.8901, 0.8075], ["O", 0.4906, 0.0887, 0.7352], ["O", 0.1928, 0.181, 0.7244], ["O", 0.7971, 0.7806, 0.9138], ["O", 0.1892, 0.8502, 0.9676], ["Si", 0.8146, 0.0795, 0.78], ["O", 0.1607, 0.8328, 0.5973], ["O", 0.6851, 0.37, 0.7222], ["Si", 0.2054, 0.5339, 0.9038], ["O", 0.7377, 0.2066, 0.899], ["O", 0.244, 0.8113, 0.692], ["O", 0.5457, 0.0156, 0.8197], ["O", 0.678, 0.0437, 0.7038], ["Si", 0.303, 0.8364, 0.9007], ["Nb", 0.7018, 0.3709, 0.8845], ["O", 0.3237, 0.1798, 0.6007], ["O", 0.7396, 0.3584, 0.6684], ["O", 0.6195, 0.645, 0.7338], ["O", 0.2163, 0.6966, 0.6427], ["Nb", 0.7077, 0.6823, 0.6197], ["Nb", 0.2989, 0.8671, 0.6232], ["O", 0.4505, 0.8312, 0.8945], ["O", 0.2438, 0.8777, 0.8734], ["Nb", 0.1087, 0.7302, 0.716], ["O", 0.974, 0.496, 0.9672], ["O", 0.4241, 0.7964, 0.7816], ["O", 0.0485, 0.3868, 0.9092], ["O", 0.8326, 0.1859, 0.9644], ["Nb", 0.8304, 0.9127, 0.9393], ["O", 0.8369, 0.5889, 0.6383], ["Si", 0.8283, 0.4922, 0.9543], ["O", 0.9507, 0.5473, 0.7021], ["Nb", 0.5593, 0.2747, 0.7513], ["O", 0.3555, 0.5638, 0.7519], ["O", 0.8524, 0.1451, 0.602], ["O", 0.9974, 0.9967, 0.5968], ["Si", 0.7803, 0.466, 0.6952], ["O", 0.395, 0.3009, 0.6516], ["Si", 0.624, 0.6419, 0.7002], ["O", 0.5735, 0.586, 0.6482], ["Si", 0.3306, 0.5025, 0.955], ["O", 0.1675, 0.3658, 0.5994], ["O", 0.8335, 0.6409, 0.9657], ["Si", 0.4075, 0.861, 0.8101], ["O", 0.7892, 0.5713, 0.8791], ["O", 0.4062, 0.748, 0.8325], ["O", 0.2706, 0.5594, 0.8736], ["O", 0.966, 0.1171, 0.7675], ["Nb", 0.1707, 0.0048, 0.863], ["O", 0.5398, 0.5285, 0.5978], ["O", 0.4795, 0.9969, 0.9674], ["O", 0.182, 0.0332, 0.7733], ["Si", 0.778, 0.976, 0.6929], ["Nb", 0.6527, 0.214, 0.8109], ["O", 0.6816, 0.858, 0.8661], ["Nb", 0.4728, 0.7155, 0.866], ["O", 0.6713, 0.819, 0.5984], ["O", 0.4591, 0.5075, 0.693], ["O", 0.6752, 0.8416, 0.965], ["O", 0.7, 0.3462, 0.7792], ["Si", 0.4925, 0.5397, 0.7548], ["O", 0.2192, 0.1369, 0.8872], ["O", 0.8952, 0.9968, 0.7157], ["O", 0.3121, 0.6685, 0.5989], ["Nb", 0.7479, 0.7521, 0.7952], ["O", 0.6702, 0.8008, 0.6883], ["O", 0.8441, 0.0619, 0.6636], ["O", 0.8168, 0.1979, 0.8025], ["O", 0.2892, 0.478, 0.6503], ["O", 0.3328, 0.6457, 0.9679], ["Nb", 0.8732, 0.2538, 0.9252], ["O", 0.985, 0.9761, 0.9652], ["O", 0.9677, 0.892, 0.8673], ["O", 0.4755, 0.831, 0.7309], ["Nb", 0.926, 0.0512, 0.6287], ["O", 0.3214, 0.514, 0.9226], ["Nb", 0.0578, 0.0374, 0.7413], ["O", 0.4725, 0.4979, 0.9665], ["O", 0.8843, 0.7839, 0.7724], ["O", 0.9983, 0.5039, 0.5994], ["O", 0.5492, 0.5933, 0.8697], ["O", 0.8394, 0.6805, 0.5941], ["Si", 0.2818, 0.1616, 0.6334], ["O", 0.6903, 0.0633, 0.7583], ["O", 0.8429, 0.8547, 0.6386], ["O", 0.6823, 0.3063, 0.8446], ["Si", 0.5831, 0.004, 0.7314], ["O", 0.4535, 0.3716, 0.7513], ["O", 0.7386, 0.5914, 0.6916], ["Si", 0.28, 0.0439, 0.7985], ["O", 0.1887, 0.6736, 0.9125], ["O", 0.1978, 0.6905, 0.747], ["Nb", 0.7686, 0.7375, 0.8685], ["O", 0.1854, 0.3577, 0.9668], ["O", 0.6934, 0.3408, 0.6015], ["Nb", 0.1698, 0.506, 0.6256], ["O", 0.5646, 0.592, 0.7852], ["O", 0.3317, 0.9641, 0.9223], ["O", 0.8265, 0.4399, 0.9233], ["O", 0.0576, 0.8661, 0.725], ["O", 0.2916, 0.0176, 0.6425], ["O", 0.4694, 0.9735, 0.6007], ["Si", 0.4228, 0.4592, 0.6608], ["O", 0.4547, 0.1606, 0.791], ["O", 0.7424, 0.9252, 0.797], ["O", 0.6825, 0.3568, 0.9678]]}, "definitions": "The barrier for holes is the channel's valence edge less the insulator's, and that for electrons is the insulator's conduction edge less the channel's. By our own rule, the glass's valence edge passes over one filled level for every 20 anions, which in oxides usually puts it 0.2 to 0.7 eV under the highest, and with nitrogen can put it further. Its conduction edge passes over up to as many empty levels that are spread over fewer than ten atoms.", "run_times": ["r²SCAN and HSE06 on the channel's crystal (8 atoms): 8 s on 16 vCPUs (Intel Xeon).", "melt, quench and vibrations of the glass with PET-MAD, 6 runs (104 atoms): 958 to 1,610 s each on 4 vCPUs (AMD EPYC, Intel Xeon).", "r²SCAN relaxation of the glass in the DFT code, 6 runs (104 atoms): 196 to 941 s each on 16 vCPUs (AMD EPYC, Intel Xeon).", "levels of the glass in the DFT code, once with HSE06 and twice with dielectric-dependent PBE0, 6 runs (104 atoms): 243 to 630 s each on 16 vCPUs (AMD EPYC, Intel Xeon).", "melt and quench of the insulator on the channel with PET-MAD, 10 runs (284 atoms): 735 to 2,336 s each on 16 vCPUs (AMD EPYC, Intel Xeon).", "r²SCAN relaxation of the stack in the DFT code, 10 runs (380 atoms): 230 to 624 s each on 16 vCPUs (AMD EPYC, Intel Xeon)."]}